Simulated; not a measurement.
{"material": "amorphous SiO₂/largely crystalline HfO₂ with an oxide layer of 50% Al and 50% Na", "family": "dipole layers between amorphous silica and largely crystalline hafnia", "design": {"dopant": "Na", "codopant": "Al", "share": 50}, "added_cations_1e14_per_cm2": {"Al": 3.63, "Na": 3.63}, "method": "Learned potentials made this structure. NEP89 quenched the two films, and PET-MAD relaxed them, and then, with every mass set to 25 u, melted the middle of the stack at 5000 K, held it at 3200 K for 4.5 ps, cooled it to 1400 K in 9 ps and then to 100 K, and relaxed it. r²SCAN at 500 eV (PAW, Γ point, dipole correction) then relaxed it for up to 12 steps, towards 0.12 eV/Å. Atoms tagged 0 stayed where the potentials put them, and those tagged 2 moved as one body. The undoped stacks' and crystalline oxides' values were calculated beforehand in the DFT code, with the same PAW files. A threshold shift is the vacuum step of a blank, which is the same stack with a layer of HfO₂, less this stack's.", "check_against_measurements": "This method missed its check: for six elements, differences between mean shifts were 0.32 V off, where 0.25 was allowed and predicting no change gives 0.44. That supports a large change's direction, and not its size. The other quantities are unchecked. Measured with Al alone, in other stacks: +40 mV for each 10¹⁴/cm² (Suarez-Segovia et al., IEEE Electron Device Letters), and +0.12 V for 0.56 nm of its oxide (Zheng et al., IEEE Transactions on Electron Devices, 2022). No measured shift was compared for Na.", "limits": "There is no silicon channel, gate metal or fixed charge, and the layer was put at the interface by hand. The potentials have no explicit long-range electrostatics. PET-MAD's energies favour large dipoles more than r²SCAN's do, so it probably exaggerates differences between layers. The slab's free faces can set its gap. The melt's height is fixed by an assumed volume for each oxide, which the added thickness mostly repeats.", "note": "This is one small glass. Its step scatters from glass to glass by 0.6 to 1.2 V, depending on the layer, so only the mean of many is a prediction. A state's shares are as the DFT code divides it among the atoms, and another division would give other shares.", "zero_of_the_shifts": "The blank only adds HfO₂ to HfO₂, which should shift nothing, yet its vacuum step lies 0.26 ± 0.05 V from that of the stack with no layer, for an unknown cause. So the zero of these shifts is unsure by about that much, and those from the blank were mostly more negative than the measured ones.", "threshold_shift_of_all_cells_V": {"mean": -0.811, "standard_error": 0.077, "cells": 125, "mean_from_the_stack_with_no_layer": -0.545}, "r2SCAN": {"vacuum_step_hafnia_less_silica_eV": 0.249, "slab_gap_eV": 3.859, "highest_filled_state_shares": {"Si": 0.0, "O": 0.94, "Hf": 0.05, "Al": 0.0, "Na": 0.01}, "lowest_empty_state_shares": {"Si": 0.23, "O": 0.72, "Hf": 0.01, "Al": 0.01, "Na": 0.03}, "threshold_shift_V": -1.792, "largest_force_left_eV_per_angstrom": 0.091, "dopants": {"Al": {"effective_coordination_number": 4.29, "oxygen_bond_angstrom": 1.821, "share_of_its_oxygens_on_Si": 0.21, "share_of_its_oxygens_on_Hf": 0.71}, "Na": {"effective_coordination_number": 4.03, "oxygen_bond_angstrom": 2.365, "share_of_its_oxygens_on_Si": 0.53, "share_of_its_oxygens_on_Hf": 0.47}}, "Si_O_Si_bridges": 45, "oxygens_on_one_Si": 7, "O_O_bonds": 0}, "structure_from_the_learned_potentials": {"cell_angstrom": [10.5, 10.5, 28.0], "elements": "Si O Si Si Si O O O O Si O O Si O O O O O Si O O Si O O Si Si O Si O Si O O O O Si O O Si O Si O O O Si Si O Si Si Si O Si O O O Si O O O O O O O O Si O O O O O Si O O Hf O Hf O O O O O O Hf O O O Hf Hf O Hf O O Hf Hf Hf O O Hf O Hf O O Hf Hf Hf O Hf O O O Hf O O Hf Hf Hf O O O O O O Hf O O Hf O O O O O O O O O O Hf O O Hf Hf O O O O Al O Al O O Na O Na O O Al O Al Na Na O", "tags": "0000100111000100000111001101100111011011100001101100001110011011110010002212121222122121222221112111211221222211221221211221112222211111121111111111111111111111", "positions_angstrom": [[8.664, 9.329, 6.172], [10.185, 8.838, 6.111], [7.684, 6.596, 6.025], [7.259, 2.282, 8.451], [8.919, 8.586, 11.152], [2.057, 10.131, 6.093], [5.978, 1.662, 7.657], [2.587, 5.203, 10.667], [4.356, 6.748, 11.935], [2.821, 2.404, 8.975], [9.453, 3.037, 5.178], [3.985, 9.291, 7.568], [4.941, 5.082, 6.198], [10.202, 0.184, 9.285], [10.035, 4.465, 7.427], [1.264, 8.725, 8.157], [8.048, 9.364, 7.692], [1.68, 3.224, 8.224], [7.469, 8.053, 8.492], [3.915, 0.658, 11.89], [3.576, 7.278, 9.35], [2.364, 0.762, 11.409], [6.226, 5.941, 5.682], [8.746, 0.332, 5.562], [5.304, 4.304, 9.041], [3.807, 6.206, 10.531], [8.416, 2.32, 7.336], [9.151, 0.862, 10.352], [4.256, 3.115, 9.159], [5.539, 1.998, 6.111], [4.389, 0.881, 5.841], [9.94, 5.907, 11.647], [10.398, 8.37, 10.492], [7.782, 1.388, 9.669], [3.386, 0.126, 6.882], [2.338, 2.075, 10.46], [0.379, 4.958, 9.814], [2.026, 5.938, 6.046], [8.714, 10.169, 11.375], [4.612, 9.631, 11.913], [6.844, 3.762, 8.993], [6.88, 1.986, 5.189], [7.811, 8.13, 5.424], [4.512, 8.522, 8.869], [0.859, 4.606, 8.341], [9.81, 2.099, 11.127], [0.219, 2.479, 12.442], [1.22, 8.806, 6.535], [1.026, 5.312, 11.43], [5.188, 5.263, 10.326], [9.922, 4.499, 5.798], [8.8, 5.603, 5.403], [1.813, 5.718, 7.646], [5.887, 7.891, 8.351], [8.772, 6.139, 12.699], [1.069, 3.826, 12.164], [6.036, 9.474, 12.667], [4.932, 5.23, 7.802], [3.539, 5.602, 5.58], [1.92, 9.985, 10.499], [1.326, 1.237, 12.583], [0.9, 5.006, 5.282], [4.79, 9.335, 10.271], [0.732, 9.424, 9.547], [7.908, 7.952, 10.036], [8.518, 7.875, 12.617], [4.967, 3.49, 5.887], [1.839, 7.519, 5.792], [9.159, 5.702, 14.165], [8.409, 1.913, 5.764], [7.998, 6.759, 7.64], [3.024, 1.074, 8.126], [6.216, 5.273, 21.296], [7.328, 3.523, 21.006], [4.81, 0.104, 18.662], [10.049, 0.02, 20.808], [3.608, 10.111, 17.152], [7.659, 1.774, 22.82], [7.014, 4.986, 15.555], [4.85, 1.77, 22.772], [10.048, 3.516, 20.804], [3.552, 0.02, 22.395], [5.832, 6.957, 17.174], [2.08, 0.019, 21.003], [7.33, 0.025, 21.006], [3.02, 7.223, 13.749], [0.964, 1.77, 21.285], [6.03, 5.51, 19.277], [0.966, 8.77, 21.287], [2.408, 8.771, 22.817], [2.407, 1.773, 22.811], [8.804, 3.52, 22.393], [0.966, 5.269, 21.286], [7.164, 1.986, 17.466], [6.017, 1.768, 19.212], [8.843, 8.98, 18.373], [6.217, 8.774, 21.294], [5.86, 6.966, 13.933], [10.115, 7.13, 18.654], [3.678, 5.95, 15.458], [4.8, 0.023, 20.812], [2.121, 8.851, 16.984], [8.888, 3.812, 15.122], [8.803, 0.022, 22.394], [7.661, 5.271, 22.822], [10.121, 3.395, 18.523], [10.102, 1.771, 22.764], [4.85, 5.272, 22.77], [2.078, 7.02, 21.004], [6.214, 1.773, 21.295], [0.722, 10.3, 16.969], [0.855, 6.978, 17.076], [3.553, 7.019, 22.396], [3.55, 3.52, 22.395], [10.209, 0.018, 18.632], [10.047, 7.019, 20.804], [4.85, 8.77, 22.767], [3.505, 1.611, 18.854], [2.407, 5.27, 22.816], [0.74, 1.803, 19.156], [5.677, 3.539, 17.324], [8.806, 7.02, 22.395], [7.66, 8.776, 22.821], [8.478, 6.663, 17.581], [4.246, 3.422, 18.721], [2.701, 3.733, 17.323], [4.799, 7.02, 20.811], [10.102, 5.268, 22.761], [4.799, 3.52, 20.812], [2.079, 3.522, 20.999], [10.102, 8.765, 22.763], [3.63, 5.398, 18.9], [0.863, 8.743, 19.138], [5.758, 8.653, 19.1], [5.056, 4.57, 13.512], [7.138, 8.562, 17.317], [0.494, 5.248, 19.061], [7.328, 7.024, 21.011], [2.529, 5.69, 17.251], [6.997, 5.256, 17.572], [3.314, 7.542, 17.97], [8.17, 3.809, 18.318], [6.432, 0.038, 17.317], [8.962, 1.478, 18.132], [6.837, 8.437, 13.828], [9.794, 2.722, 13.704], [4.784, 6.932, 18.892], [2.043, 8.253, 15.079], [3.458, 8.888, 12.752], [9.904, 7.57, 15.335], [7.587, 8.678, 15.356], [3.443, 3.375, 12.556], [1.668, 6.324, 12.656], [7.725, 2.35, 15.631], [5.402, 5.506, 14.998], [7.421, 5.584, 12.016], [5.756, 5.776, 12.496], [8.6, 5.237, 9.782], [2.168, 1.594, 17.006], [10.226, 3.804, 16.552]]}, "structure_after_r2SCAN": {"cell_angstrom": [10.5, 10.5, 28.0], "elements": "Si O Si Si Si O O O O Si O O Si O O O O O Si O O Si O O Si Si O Si O Si O O O O Si O O Si O Si O O O Si Si O Si Si Si O Si O O O Si O O O O O O O O Si O O O O O Si O O Hf O Hf O O O O O O Hf O O O Hf Hf O Hf O O Hf Hf Hf O O Hf O Hf O O Hf Hf Hf O Hf O O O Hf O O Hf Hf Hf O O O O O O Hf O O Hf O O O O O O O O O O Hf O O Hf Hf O O O O Al O Al O O Na O Na O O Al O Al Na Na O", "tags": "0000100111000100000111001101100111011011100001101100001110011011110010002212121222122121222221112111211221222211221221211221112222211111121111111111111111111111", "positions_angstrom": [[8.664, 9.329, 6.172], [10.185, 8.838, 6.111], [7.684, 6.596, 6.025], [7.259, 2.282, 8.451], [8.933, 8.569, 11.141], [2.057, 10.131, 6.093], [5.978, 1.662, 7.657], [2.475, 5.215, 10.539], [4.216, 6.762, 11.888], [2.811, 2.401, 8.981], [9.453, 3.037, 5.178], [3.985, 9.291, 7.568], [4.941, 5.082, 6.198], [10.178, 0.143, 9.226], [10.035, 4.465, 7.427], [1.264, 8.725, 8.157], [8.048, 9.364, 7.692], [1.68, 3.224, 8.224], [7.469, 8.053, 8.492], [3.904, 0.7, 11.856], [3.559, 7.283, 9.302], [2.348, 0.802, 11.414], [6.226, 5.941, 5.682], [8.746, 0.332, 5.562], [5.277, 4.299, 9.053], [3.715, 6.194, 10.487], [8.416, 2.32, 7.336], [9.154, 0.838, 10.307], [4.254, 3.094, 9.127], [5.539, 1.998, 6.111], [4.389, 0.881, 5.841], [9.806, 5.869, 11.567], [10.405, 8.344, 10.476], [7.77, 1.359, 9.648], [3.386, 0.126, 6.882], [2.28, 2.083, 10.438], [0.281, 4.942, 9.773], [2.026, 5.938, 6.046], [8.753, 10.157, 11.355], [4.594, 9.678, 11.89], [6.824, 3.757, 8.994], [6.88, 1.986, 5.189], [7.811, 8.13, 5.424], [4.512, 8.522, 8.869], [0.859, 4.606, 8.341], [9.854, 2.09, 11.005], [0.174, 2.491, 12.369], [1.22, 8.806, 6.535], [0.928, 5.311, 11.354], [5.114, 5.262, 10.32], [9.922, 4.499, 5.798], [8.8, 5.603, 5.403], [1.813, 5.718, 7.646], [5.887, 7.891, 8.351], [8.657, 6.103, 12.636], [1.008, 3.858, 12.15], [6.052, 9.552, 12.568], [4.932, 5.23, 7.802], [3.539, 5.602, 5.58], [1.883, 10.011, 10.519], [1.316, 1.287, 12.595], [0.9, 5.006, 5.282], [4.756, 9.358, 10.248], [0.729, 9.419, 9.548], [7.912, 7.955, 10.024], [8.477, 7.862, 12.584], [4.967, 3.49, 5.887], [1.839, 7.519, 5.792], [9.067, 5.655, 14.085], [8.409, 1.913, 5.764], [7.998, 6.759, 7.64], [3.024, 1.074, 8.126], [5.883, 5.127, 21.031], [6.994, 3.377, 20.741], [4.506, -0.038, 18.403], [9.716, -0.125, 20.543], [3.299, 9.945, 16.917], [7.325, 1.628, 22.555], [6.902, 4.89, 15.362], [4.516, 1.624, 22.507], [9.715, 3.37, 20.539], [3.218, -0.126, 22.13], [5.542, 6.705, 16.656], [1.746, -0.126, 20.738], [6.996, -0.121, 20.742], [2.818, 7.265, 13.646], [0.631, 1.624, 21.02], [5.646, 5.392, 18.979], [0.633, 8.624, 21.023], [2.074, 8.625, 22.553], [2.074, 1.627, 22.546], [8.47, 3.374, 22.128], [0.633, 5.123, 21.021], [6.873, 1.806, 17.173], [5.701, 1.633, 18.934], [8.54, 8.852, 18.161], [5.884, 8.628, 21.029], [5.794, 7.037, 13.824], [9.811, 7.004, 18.404], [3.346, 6.004, 15.24], [4.467, -0.123, 20.547], [1.785, 8.73, 16.764], [8.669, 3.732, 14.957], [8.47, -0.123, 22.13], [7.327, 5.125, 22.557], [9.801, 3.232, 18.327], [9.768, 1.625, 22.5], [4.517, 5.126, 22.506], [1.745, 6.874, 20.739], [5.88, 1.628, 21.03], [0.4, 10.176, 16.71], [0.502, 6.874, 16.791], [3.219, 6.873, 22.131], [3.216, 3.374, 22.13], [9.898, -0.116, 18.377], [9.713, 6.873, 20.539], [4.517, 8.624, 22.503], [3.21, 1.487, 18.554], [2.074, 5.124, 22.552], [0.448, 1.654, 18.893], [5.422, 3.38, 17.034], [8.473, 6.875, 22.131], [7.327, 8.631, 22.557], [8.091, 6.542, 17.523], [3.974, 3.277, 18.421], [2.546, 3.609, 16.895], [4.466, 6.875, 20.546], [9.768, 5.122, 22.496], [4.466, 3.375, 20.548], [1.746, 3.376, 20.735], [9.769, 8.62, 22.499], [3.23, 5.202, 18.691], [0.57, 8.612, 18.869], [5.413, 8.429, 18.78], [4.916, 4.671, 13.558], [6.861, 8.376, 17.12], [0.242, 5.112, 18.775], [6.995, 6.878, 20.746], [2.139, 5.526, 17.047], [6.729, 5.053, 17.358], [2.986, 7.357, 17.717], [7.869, 3.638, 18.114], [6.134, -0.133, 17.079], [8.652, 1.338, 17.907], [6.792, 8.468, 13.702], [9.651, 2.685, 13.552], [4.374, 6.74, 18.691], [1.668, 8.29, 14.825], [3.474, 8.953, 12.78], [9.786, 7.751, 14.984], [7.504, 8.644, 15.249], [3.21, 3.349, 13.339], [1.519, 6.407, 12.476], [7.532, 2.209, 15.388], [5.249, 5.726, 15.023], [7.288, 5.593, 11.954], [5.624, 5.791, 12.479], [8.517, 5.241, 9.761], [1.84, 1.476, 16.753], [10.018, 3.683, 16.38]]}, "run_times": ["melt and quench of 2 cells with the learned potential PET-MAD, 64 runs (160 atoms): 2,497 to 6,176 s each on 4 vCPUs (AMD EPYC, Intel Xeon).", "r²SCAN relaxation, 125 runs (160 atoms): 102 to 936 s each on 16 vCPUs (AMD EPYC, Intel Xeon).", "HSE06 single point, 4 runs (160 atoms): 386 to 855 s each on 16 vCPUs (AMD EPYC, Intel Xeon)."]}